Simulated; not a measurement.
{"formula": "Ni2Pd8Ag", "space_group": "C2/m", "property": "relaxed structure and formation energy", "method": {"name": "r²SCAN", "program": "dft", "known_error": "On magnetic metals in our tests, it missed measured formation enthalpies by 0.08 eV per atom and volumes by 2% on average. Its competing phases and elements may have used any of our builds. Put on one zero, their energies agreed within 0.13 meV per atom in nine of ten, but about one magnetic run in fifty ended in another state."}, "notes": ["A learned potential took the relaxation's first steps, and DFT finished it. No distortion of lower symmetry was looked for, except any that an order of spins or orbitals brings, so the crystal may be unstable against one.", "The hull is built from a list of measured and predicted phases of these elements, in the same method. Most of those were relaxed by a learned potential and then loosely by DFT, which in a few left the potential's cell as it was.", "In our tests the cohesive energies of 22 transition metals missed by 0.4 eV per atom on average, and a compound carries its elements' errors in proportion.", "The states at the Fermi level are averaged over about 0.1 eV.", "A label such as Pd1 counts that element's sites, in the structure's order.", "The formation energy is relative to ferromagnetic fcc Ni, fcc Pd (ferromagnetic in r²SCAN, unlike the real metal; the moments lower that metal by about 10 meV per Pd atom) and fcc Ag.", "Our list of phases has no other structure of this formula, so none was compared.", "r²SCAN can give a metal moments that are too large, or that the real one lacks, and can choose the wrong order."], "values": {"formation_energy_eV_per_atom": -0.008, "energy_above_hull_meV_per_atom": 23, "cohesive_energy_eV_per_atom": 4.1, "band_gap_eV": 0.0, "states_at_fermi_level_per_eV_per_atom": 0.69, "unenhanced_sommerfeld_coefficient_mJ_per_K2_per_mol_of_atoms": 1.64, "density_g_per_cm3": 11.18, "volume_Å3_per_atom": 14.54, "magnetic_order": "ferromagnetic", "kind_of_order_is_decided_in_this_method": true, "net_moment_μB_per_formula_unit": 4.41, "dimensions_of_bonding": 3, "is_polar": false, "nearest_neighbours_Å": {"Ni–Pd": 2.6, "Pd–Ag": 2.74}, "neighbours": {"Ni": "10 Pd at 2.60 to 2.78 Å and 2 Ni at 2.79 Å [cuboctahedron]", "Pd1": "3 Ni (2 at 2.65 and 1 at 2.68 Å), 8 Pd at 2.71 to 2.90 Å and 1 Ag at 2.81 Å [cuboctahedron]", "Pd2": "3 Ni (1 at 2.64 and 2 at 2.78 Å), 8 Pd at 2.66 to 2.78 Å and 1 Ag at 2.74 Å [cuboctahedron]", "Pd3": "3 Ni (1 at 2.60 and 2 at 2.61 Å), 7 Pd at 2.70 to 2.89 Å and 2 Ag at 2.83 Å [cuboctahedron]", "Pd4": "1 Ni at 2.70 Å, 9 Pd at 2.72 to 2.89 Å and 2 Ag at 2.79 Å [cuboctahedron]", "Ag": "12 Pd at 2.74 to 2.83 Å [cuboctahedron]"}, "shortest_distances_of_other_pairs_Å": {"Ni–Ag": 3.79, "Ag–Ag": 3.89}, "lowest_mixture_of_other_formulas": [{"formula": "NiPd3", "space_group": "P4/mmm", "share_of_atoms": 0.727, "formation_energy_eV_per_atom": -0.023, "structure_is_by_analogy": true}, {"formula": "PdAg", "space_group": "R-3m", "share_of_atoms": 0.182, "formation_energy_eV_per_atom": -0.076, "structure_is_from": "the Materials Project"}, {"formula": "Pd", "share_of_atoms": 0.091}], "energy_above_that_mixture_meV_per_atom": 23}, "structure": {"cell": {"a": 13.908, "b": 3.886, "c": 6.184, "beta": 106.86}, "sites": [["Ni", "4i", 0.2722, 0, 0.3592], ["Pd", "4i", 0.099, 0, 0.4661], ["Pd", "4i", 0.1838, 0, 0.9194], ["Pd", "4i", 0.3543, 0, 0.7941], ["Pd", "4i", 0.452, 0, 0.2747], ["Ag", "2a", 0, 0, 0]], "relaxed_in": "r²SCAN", "before_relaxation": {"source": "a calculated one from the Alexandria database", "space_group": "C2/m", "cell": {"a": 14.002, "b": 3.926, "c": 6.25, "beta": 106.69}, "sites": [["Ni", "4i", 0.2727, 0, 0.3625], ["Pd", "4i", 0.0995, 0, 0.4656], ["Pd", "4i", 0.1841, 0, 0.9176], ["Pd", "4i", 0.3552, 0, 0.7962], ["Pd", "4i", 0.4514, 0, 0.2749], ["Ag", "2a", 0, 0, 0]]}}, "run_times": {"relaxation_and_ground_state": ["The learned potential PET-OMat, first guess at the structure, which DFT may not use (11 atoms): 12 s on 4 vCPUs (AMD EPYC).", "r²SCAN single point, 2 runs (11 atoms): 19 s (72 k-points, spin-polarised) and 31 s (336 k-points, light settings) on 4 vCPUs.", "r²SCAN single point, 20 runs (spin-polarised): from 17 s (11 atoms, 288 k-points, light settings) to 5.0 min (22 atoms, 320 k-points) on 16 vCPUs (AMD EPYC), summing to 24 min.", "r²SCAN relaxation, 4 runs (spin-polarised): from 21 s (11 atoms, 240 k-points, 6 steps) to 5.7 min (44 atoms, 160 k-points, 4 steps) on 16 vCPUs (AMD EPYC), summing to 9.3 min.", "r²SCAN single point with band energies (11 atoms, 640 k-points, bands at 404 k-points, spin-polarised): 60 s on 16 vCPUs (AMD EPYC).", "Together these used 9.2 vCPU-hours."]}}